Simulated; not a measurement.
{"formula": "La2IrZn3Ge4", "space_group": "P-4m2", "property": "plasma frequency and Fermi velocity", "method": {"name": "r²SCAN", "program": "The DFT code and BoltzTraP2 26.3.1", "known_error": "In our tests on 28 metals, its plasma frequencies missed the measured ones by 13% in the median and were mostly too high, most of all in the magnets Fe and FeSn, at 1.7 and 2.6 times the measured."}, "notes": ["BoltzTraP2 interpolated the bands from 660 irreducible k-points. The sums over the Fermi surface are at 300 K, without spin–orbit coupling. The plasma frequency is Drude's, unscreened. All electrons are taken to have one mean free path λ, which isn't calculated. Correlations that make electrons heavier are left out."], "structure": {"cell": {"a": 4.349, "c": 10.264}, "sites": [["La", "2g", 0, 0.5, 0.2453], ["Ir", "1a", 0, 0, 0], ["Zn", "1b", 0.5, 0.5, 0], ["Zn", "2g", 0, 0.5, 0.6325], ["Ge", "1c", 0.5, 0.5, 0.5], ["Ge", "1d", 0, 0, 0.5], ["Ge", "2g", 0, 0.5, 0.8745]], "relaxed_in": "r²SCAN", "starting_structure": "a calculated one from the Alexandria database"}, "values": {"plasma_frequency_eV": 3.89, "rms_fermi_velocity_1e5_m_per_s": 5.01, "resistivity_times_mean_free_path_1e-16_ohm_m2": 17.9, "lowest_plasma_frequency_eV": 3.17, "highest_plasma_frequency_eV": 4.2, "resistivity_times_mean_free_path_along_best_axis_1e-16_ohm_m2": 15.9, "resistivity_times_mean_free_path_along_worst_axis_1e-16_ohm_m2": 24.0}, "ground_state": {"method": "r²SCAN", "program": "dft", "energy_above_hull_meV_per_atom": 97, "magnetic_order": "none"}, "notes_on_the_results": {"notes": ["The plasma frequency is 4.20 eV in the ab plane and 3.17 along c, with a root mean square of 3.89. On their own k-mesh, these sums have 0.45 states per eV and atom at the Fermi level.", "The resistivity times λ is 15.9 × 10⁻¹⁶ Ω m² in the ab plane and 24.0 along c, with a harmonic mean of 17.9."]}, "run_times": {"this_property": ["r²SCAN single point with band energies (10 atoms, 256 k-points, bands at 50 k-points): 51 s on 4 vCPUs (Intel Xeon).", "r²SCAN single point with band energies, 6 runs (10 atoms, 256 k-points): from 13 s (bands at 276 k-points) to 67 s (bands at 320 k-points) on 16 vCPUs, summing to 4.0 min.", "BoltzTraP2, band interpolation and Boltzmann transport, 4 runs (10 atoms, 5 bands): from 5 s (50 irreducible k-points) to 10 s (660 irreducible k-points) on 4 vCPUs (AMD EPYC), summing to 28 s.", "Together these used 68 vCPU-minutes."]}}